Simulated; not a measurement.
{"formula": "SrAlRuO6", "space_group": "P312", "property": "effective masses", "method": {"name": "r²SCAN without spin–orbit coupling or phonons, as the bare bands' conductivity masses, averaged over each edge's carriers at 300 K", "program": "The DFT code and BoltzTraP2 26.3.1"}, "notes": ["A carrier's mass is the harmonic mean over directions.", "The distance to the next band is the least at one k-point, among the states within 0.1 eV of the edge.", "The moments are held in their order, which a real crystal may have lost at 300 K. Another order, even of nearly the same energy, can halve or double a heavy mass.", "The remaining notes are on the crystal's structure and ground state.", "r²SCAN can choose the wrong magnetic order, or give one to a crystal that really has none."], "caution": "Some of these results are doubtful; see the notes after them.", "values": {"electron_mass_mₑ": 3.8, "electron_masses_by_direction_mₑ": {"in the ab plane": 2.7, "along c": 16}, "electron_density_of_states_mass_mₑ": 4.6, "effective_density_of_conduction_states_at_300_K_per_cm3": 2.4e+20, "distance_to_the_next_conduction_band_of_its_spin_eV": 0.33, "hole_mass_mₑ": 2.5, "hole_masses_by_direction_mₑ": {"in the ab plane": 1.7, "along c": 17}, "hole_density_of_states_mass_mₑ": 3.7, "effective_density_of_valence_states_at_300_K_per_cm3": 1.8e+20, "distance_to_the_next_valence_band_of_its_spin_eV": 0.94}, "structure": {"cell": {"a": 5.021, "c": 5.351}, "sites": [["Sr", "1a", 0, 0, 0], ["Al", "1d", "1/3", "2/3", 0.5], ["Ru", "1f", "2/3", "1/3", 0.5], ["O", "6l", -0.001, 0.3904, 0.6988]], "relaxed_in": "r²SCAN", "starting_structure": "a calculated one from the Alexandria database"}, "ground_state": {"method": "r²SCAN", "program": "dft", "energy_above_hull_meV_per_atom": 114, "magnetic_order": "antiferromagnetic"}, "notes_on_the_results": {"notes": ["The gap of these bands, 0.20 eV, is well under HSE06's, 1.36, but HSE06 can overstate the gaps of such compounds, so either may be the nearer.", "The real crystal may be a metal, without these band edges.", "The magnetic cell is twice as large as the crystal's primitive cell. That folds the bands, so the next band can be the same one, brought from another wavevector.", "The remaining notes are on the crystal's structure and ground state.", "Without a U, the gap in r²SCAN of a compound with moments on an open d shell can be several times too narrow.", "The ground state leaves out spin–orbit coupling, which is strong on Ru, and can change or remove the moments, and with them the order and any gap."], "on_the_method": {"known_error": "We have no test on magnets or on bands as narrow as its electrons', whose masses depend strongly on the functional, and whose real carriers often hop as small polarons."}}, "run_times": {"this_property": ["r²SCAN single point with band energies, 6 runs (18 atoms, 500 k-points, spin-polarised): from 17 s (bands at 13 k-points) to 53 s (bands at 320 k-points) on 16 vCPUs (AMD EPYC), summing to 3.2 min.", "BoltzTraP2, band interpolation and Boltzmann transport (18 atoms, 8 bands, 138 irreducible k-points): 6 s on 4 vCPUs (AMD EPYC).", "Together these used 51 vCPU-minutes."]}}